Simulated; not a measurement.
{"formula": "Sc2CuAg", "space_group": "P4/mmm", "property": "Bader charges", "method": {"name": "r²SCAN, with Bader's analysis of the density", "program": "our DFT code", "known_error": "In our tests on over 100 crystals, our DFT code's and VASP's mean charges of an element differed by 0.01 e in the median, and by about 0.3 e at most, in perchlorates, where our DFT code's match a calculation with all the electrons."}, "notes": ["A Bader charge is not an oxidation state: in a salt it's usually smaller, and in an alloy it also counts how the atoms share the space.", "Our own script averages the atoms' charges, and gives any maximum of the density on a bond between two like atoms of a non-metal or metalloid to those atoms.", "Electrons between the atoms, as in an electride, count as an atom's unless the density has a maximum there."], "caution": "The crystal's structure or ground state is in some doubt; see the notes after the results.", "values": {"mean_charges_e": {"Sc": 1.51, "Cu": -1.58, "Ag": -1.45}, "mean_basin_volumes_Å3": {"Sc": 11.9, "Cu": 23.1, "Ag": 26.7}}, "structure": {"cell": {"a": 3.302, "c": 6.756}, "sites": [["Sc", "2g", 0, 0, 0.2326], ["Cu", "1c", 0.5, 0.5, 0], ["Ag", "1d", 0.5, 0.5, 0.5]], "relaxed_in": "r²SCAN", "starting_structure": "a calculated one from the Alexandria database"}, "ground_state": {"method": "r²SCAN", "program": "our DFT code", "energy_above_hull_meV_per_atom": 1, "magnetic_order": "none"}, "notes_on_the_results": {"notes": ["The remaining notes are on the crystal's structure and ground state.", "Learned potentials relaxed some other structures of this formula and put them higher, and DFT didn't calculate them, so one may still be lower."]}, "run_times": {"this_property": ["Our DFT code, r²SCAN single point with Bader charges (4 atoms, 2,744 k-points): 18 s on 4 vCPUs (AMD EPYC)."]}}